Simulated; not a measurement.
{"formula": "InP0.967N0.033", "space_group": "P6_3mc", "property": "random alloy", "of": {"alloy": "InP1-xNx", "x": 0.033}, "method": {"name": "r²SCAN+rVV10 on a special quasirandom cell of 120 atoms, at 0 K and without the entropy of mixing; the gap is HSE06's without spin–orbit coupling, self-consistent on one k-point, plus what a dense mesh adds in the end members, and with degenerate band edges averaged", "program": "The DFT code, and icet 4.0 for the arrangement", "known_error": "In our tests on 14 alloys of tetrahedral semiconductors, the gap (with spin–orbit coupling, where that was calculated) was on average 0.2 eV narrower than the measured one (mostly at low temperature)."}, "notes": ["The gap with spin–orbit coupling is HSE06's, less the 0.02 eV that the coupling takes from the end members' gaps in r²SCAN+rVV10, in proportion.", "In our tests two codes' mixing energies differed by up to 1.3 meV per atom, which here would be 0.08 eV in the interaction parameter.", "The cell holds only 2 N atoms, so it is a rough stand-in for a random alloy, above all for the bowing.", "The distances are means over each shared site's 4 nearest atoms.", "The formation energy is relative to fcc In, black P (measured enthalpies usually start from red P or else from white P, which lies higher) and N₂ molecules."], "structure": {"cell": {"a": 4.131, "c": 6.785}, "sites": [["In", "2b", "1/3", "2/3", 0], [{"P": 0.967, "N": 0.033}, "2b", "1/3", "2/3", 0.3744]], "relaxed_in": "r²SCAN+rVV10", "starting_structure": "one between the relaxed InP and InN, both begun in the structure of InP, which is a calculated one from the Open Quantum Materials Database"}, "values": {"band_gap_eV": 1.25, "band_gap_with_spin_orbit_eV": 1.23, "gap_type": "direct", "valence_top_at": "Γ", "conduction_bottom_at": "Γ", "bowing_at_this_x_eV": 6.51, "end_members_gaps_in_this_structure_eV": {"InP": 1.48, "InN": 0.71}, "mixing_energy_meV_per_atom": 12.4, "interaction_parameter_eV_per_shared_site": 0.772, "formation_energy_eV_per_atom": -0.329, "density_g_per_cm3": 4.81, "volume_Å3_per_atom": 25.07, "volume_above_vegards_law_percent": -0.1, "mean_nearest_neighbour_distances_Å": {"In–P": 2.55, "In–N": 2.23}}, "ground_state": {"method": "r²SCAN+rVV10", "program": "dft", "energy_above_hull_meV_per_atom": 23}, "notes_on_the_results": {"notes": ["Among measured and predicted phases the hull is of InP (F-43m), In3P7N12 (R3m) and In, and lies 11 meV per atom below the end members in this structure, from which the mixing energy is taken.", "The structure is the supercell's average, in InP's symmetry, and the atoms lie up to 0.31 Å from its sites. A learned potential took the relaxation's first steps, and DFT finished it."]}, "run_times": {"this_property": ["r²SCAN+rVV10 single point, 2 runs (4 atoms): 7 s (144 k-points, spin-polarised) and 7 s (486 k-points) on 4 vCPUs (Intel Xeon).", "r²SCAN+rVV10 relaxation (4 atoms, 144 k-points, 4 steps): 11 s on 4 vCPUs (AMD EPYC 7R43).", "r²SCAN+rVV10 single point with band energies, 2 runs (4 atoms, 144 k-points): 7 s (bands at 3 k-points) and 8 s (bands at 64 k-points) on 4 vCPUs.", "The learned potential PET-MAD, first guess at the structure, which DFT may not use (4 atoms): 9 s on 4 vCPUs (AMD EPYC).", "r²SCAN+rVV10 single point, 5 runs (4 atoms): from 6 s (600 k-points, light settings) to 10 s (240 k-points) on 4 vCPUs (AMD EPYC), summing to 39 s.", "r²SCAN+rVV10 relaxation (4 atoms, 847 k-points, 5 steps): 11 s on 4 vCPUs (AMD EPYC).", "r²SCAN+rVV10 relaxation, 2 runs: 9 s (4 atoms, 4,332 k-points, 2 steps) and 3.0 min (120 atoms, 2×2×2 k-mesh, 5 steps) on 16 vCPUs (AMD EPYC).", "r²SCAN+rVV10 single point with band energies, 4 runs (4 atoms): from 5 s (30 k-points, bands at 1 k-point) to 10 s (847 k-points, bands at 300 k-points) on 4 vCPUs (AMD EPYC), summing to 27 s.", "r²SCAN+rVV10 single point with band energies (120 atoms, 1 k-point, bands at 1 k-point): 27 s on 16 vCPUs (AMD EPYC).", "The learned potential PET-MAD, relaxations of the shaken end members, with the choice of their supercell (120 atoms): 64 s on 4 vCPUs (AMD EPYC).", "HSE06 single point with band energies, 4 runs (4 atoms, bands at 1 k-point): from 8 s (30 k-points) to 14 s (320 k-points) on 16 vCPUs (AMD EPYC), summing to 44 s.", "icet and the learned potential PET-MAD, search for a special quasirandom structure, and its relaxation to start DFT from (120 atoms): 45 s on 4 vCPUs (AMD EPYC).", "r²SCAN+rVV10+SOC single point with band energies, 2 runs (4 atoms, 30 k-points, bands at 1 k-point): 8 to 10 s each on 4 vCPUs (AMD EPYC).", "HSE06 single point with unfolded bands (120 atoms, 1 k-point, bands at 1 k-point): 31 min on 32 vCPUs (AMD EPYC).", "Together these used 18 vCPU-hours.", "Its runs, timed or not, include those on its pure end members."]}}